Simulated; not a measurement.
{"formula": "Bi3RuO7", "space_group": "C222_1", "property": "refractive index and optical absorption", "method": {"name": "r²SCAN by independent particles, moved to HSE06's gap, without excitons, local fields, phonons or spin–orbit coupling", "program": "dft", "known_error": "We have no test on magnets, and in our tests on 54 other crystals with direct gaps over 1.2 eV, it missed the refractive index measured below the gap by 3% on average."}, "notes": ["Spin–orbit coupling, which is left out, may change the gap and this spectrum.", "The onsets share the error of HSE06's gap. In our one test on a magnet of a 4d or 5d metal HSE06's gap was about 2 eV wider than the measured one, and in 44 magnetic insulators of 3d metals it missed by 0.7 eV on average.", "The remaining notes are on the crystal's structure and ground state.", "The ground state's band edges weren't searched for again with spin–orbit coupling, so its gap with that may be too wide. The ground state's two gaps alone don't show whether spin–orbit coupling has inverted the bands.", "The magnetic orders were compared without spin–orbit coupling, which is strong on Ru, and can change which is lowest.", "r²SCAN can choose the wrong magnetic order, or give one to a crystal that really has none."], "caution": "Some of these results are doubtful; see the notes after them.", "values": {"refractive_index_at_long_wavelengths": 3.24, "electronic_permittivity": 10.5, "refractive_index_at_589_nm": 2.05, "refractive_index_at_589_nm_by_polarisation": {"along a": 2.41, "along b": 1.92, "along c": 1.81}, "birefringence_at_long_wavelengths": 0.243, "birefringence_at_589_nm": 0.602, "abbe_number": null, "onset_of_direct_absorption_at_1_per_μm_eV": 1.24, "onset_above_band_gap_eV": 0.17, "onset_of_direct_absorption_at_10_per_μm_eV": 1.37, "direct_absorption_at_589_nm_per_μm": 28, "efficiency_of_an_ideal_solar_cell_0.5_μm_thick_by_direct_absorption_percent": 28.8}, "structure": {"cell": {"a": 7.784, "b": 10.733, "c": 7.5}, "sites": [["Bi", "4a", 0.0439, 0, 0], ["Bi", "8c", 0.2353, 0.2629, 0.7584], ["Ru", "4a", 0.5012, 0, 0], ["O", "4b", 0, 0.1358, 0.25], ["O", "4b", 0, 0.5527, 0.25], ["O", "4b", 0, 0.8621, 0.25], ["O", "8c", 0.1684, 0.3715, 0.0389], ["O", "8c", 0.1983, 0.3816, 0.4671]], "relaxed_in": "r²SCAN", "starting_structure": "a calculated one from the Alexandria database"}, "ground_state": {"method": "r²SCAN", "program": "dft", "energy_above_hull_meV_per_atom": 13, "magnetic_order": "antiferromagnetic"}, "notes_on_the_results": {"notes": ["Every transition is moved up by 0.59 eV, which makes the least direct gap 1.11 eV, as in HSE06. The band gap in HSE06 is 1.07 eV, and without phonons nothing is absorbed between the two.", "The transition across r²SCAN's least direct gap is weak: its Kane energy 2|p|²/m is 0.11 eV, as a mean over polarisations (0.32 along a, 0.00 along b and 0.00 along c). The first transition at that point whose mean Kane energy is 1 eV or more lies 2.65 eV higher.", "Some polarisation reaches 1 per μm at 1.13 eV, and at 1.34 eV all of them do, a spread of 0.21 eV. By axis, it is first reached at 1.13 eV along a, 1.26 eV along b and 1.34 eV along c.", "Up to 8 eV, the mean ε₂, smoothed, has peaks of 17 at 1.6 eV and 8.5 at 5.9 eV.", "Light of 589 nm lies above the direct gap, so the index there is the real part of a complex one, which we haven't tested and which can change fast with the wavelength. The mean index doesn't rise from 656 nm to 486, where it is 2.40 and 2.36, so it has no Abbe number.", "Sunlight (AM1.5G) offers 44.8 mA/cm² above the band gap of 1.07 eV, of which a film 500 nm thick on a mirror, with no reflection at its front, absorbs 40.1. With only the radiative loss of a perfect absorber with that gap, a film's efficiency would be 28.8%. That is as uncertain as the absorption near the edge.", "The shift exceeds the gap that it corrects, so the strength of the absorption near the edge is uncertain. Where that absorption is strong, the index is uncertain too, even at long wavelengths. In a magnet one shift for all transitions is crude, and those within an ion's own shell, which colour many such crystals, are missing. With Bi, spin–orbit coupling could lower the edge by as much as 1.2 eV. If p, d or f levels of Bi form a band edge, spin–orbit coupling mixes them, which can brighten a weak or forbidden transition, though not one that parity forbids, and can shrink the spread between polarisations.", "HSE06 can hold up moments and open a false gap in a compound of a 4d or 5d metal that is really a metal, as many ruthenates and molybdates are.", "The remaining notes are on the crystal's structure and ground state.", "Without a U, the gap in r²SCAN of a compound with moments on an open d shell can be several times too narrow."]}, "run_times": {"this_property": ["HSE06 single point with band energies (44 atoms, 18 k-points, bands at 6 k-points, spin-polarised): 10 min on 32 vCPUs (AMD EPYC).", "r²SCAN single point with independent-particle optics, 2 runs (44 atoms, 72 k-points, spin-polarised): 2.4 min (1 k-point for the optics, 77 empty bands) and 48 min (153 empty bands) on 16 vCPUs (AMD EPYC).", "Together these used 19 vCPU-hours."]}}